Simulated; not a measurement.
{"material": "amorphous As₄₇Ge₁₃Se₄₀", "nominal_atomic_percent": {"As": 47.0, "Ge": 13.0, "Se": 40.0}, "how_its_cells_were_made": "A learned potential (a NEP) cooled 6 melts of about 100 atoms (starting temperature 1200 K) at 0.7 K/ps, under 0.3 GPa, and another, PET-MAD, annealed them. VASP, in r²SCAN+rVV10 without spin, then relaxed each glass's atoms and volume at 0 K. The melts were cooled under a load, which was chosen to bring six trial glasses near their measured densities. So fast a quench leaves more disorder than a real glass has, and the composition may really crystallise or unmix.", "cell": "Number 2 of 6. One cell's values scatter about the glass's.", "atoms_in_the_cell": {"As": 48, "Ge": 13, "Se": 41}, "structure": {"method": "A learned potential's quench, last relaxed in r²SCAN+rVV10 by our DFT code.", "cubic_cell_side_angstrom": 14.328, "positions_angstrom": {"As": [[9.15, 3.85, 7.88], [0.19, 5.59, 1.79], [3.86, 8.8, 3.64], [1.67, 12.96, 12.62], [2.13, 9.8, 9.47], [14.29, 6.34, 4.13], [4.42, 4.72, 6.31], [3.88, 7.94, 11.99], [12.29, 10.01, 12.9], [13.39, 0.7, 11.77], [3.74, 8.26, 0.1], [1.82, 7.28, 9.2], [9.17, 13.37, 12.19], [12.3, 9.45, 4.06], [1.54, 9.45, 2.88], [8.41, 0.09, 7.04], [8.83, 5.62, 9.61], [11.89, 6.94, 4.2], [11.03, 7.89, 12.77], [2.75, 11.25, 1.58], [10.81, 7.9, 0.91], [9.9, 12.28, 4.01], [4.12, 13.0, 13.18], [4.77, 6.23, 1.12], [14.17, 0.4, 4.98], [2.52, 9.97, 11.9], [10.79, 4.73, 6.18], [1.2, 13.55, 6.85], [6.12, 14.26, 8.04], [6.09, 2.93, 6.2], [9.84, 9.8, 3.69], [13.72, 5.18, 7.8], [12.01, 0.22, 6.25], [12.26, 5.31, 9.84], [4.51, 1.22, 5.25], [0.28, 7.5, 0.23], [6.63, 0.57, 4.1], [11.96, 12.07, 5.38], [14.18, 8.68, 11.87], [14.18, 8.81, 9.43], [8.08, 6.95, 0.04], [12.43, 3.16, 7.16], [6.6, 7.72, 1.89], [11.07, 3.14, 9.26], [3.85, 2.55, 9.42], [13.2, 6.57, 12.69], [6.22, 2.33, 8.57], [5.83, 9.57, 0.33]], "Ge": [[7.07, 6.88, 8.42], [5.97, 2.6, 2.75], [12.21, 3.28, 3.17], [13.46, 13.99, 8.17], [7.85, 14.22, 1.13], [7.74, 3.26, 13.76], [4.69, 0.14, 11.29], [10.57, 1.88, 13.48], [8.64, 12.12, 6.11], [6.16, 9.21, 6.65], [5.64, 6.24, 4.63], [1.12, 11.36, 4.32], [10.51, 12.05, 9.29]], "Se": [[1.12, 0.93, 13.01], [7.35, 8.75, 12.95], [6.69, 13.58, 10.28], [9.85, 10.62, 7.51], [12.59, 2.8, 12.66], [6.49, 11.22, 5.46], [10.7, 6.99, 9.03], [7.41, 12.63, 13.64], [12.45, 1.24, 2.24], [14.06, 3.98, 4.63], [13.53, 12.78, 3.6], [6.03, 1.85, 0.42], [12.87, 12.11, 9.56], [6.01, 13.25, 2.46], [2.1, 6.4, 11.47], [6.87, 5.34, 13.02], [13.01, 9.23, 0.89], [8.71, 2.13, 11.92], [4.65, 11.16, 11.69], [14.04, 1.54, 9.56], [6.99, 4.71, 3.06], [3.88, 8.6, 6.04], [9.66, 11.12, 11.31], [12.07, 8.33, 6.14], [3.1, 0.23, 9.54], [12.23, 4.99, 1.44], [3.68, 2.6, 3.41], [9.63, 9.99, 1.27], [6.37, 9.14, 9.0], [2.93, 12.69, 3.59], [9.92, 14.32, 8.91], [0.82, 12.02, 0.39], [5.01, 5.64, 8.45], [9.59, 3.19, 0.9], [3.36, 6.46, 3.11], [1.3, 4.3, 8.81], [4.69, 2.5, 11.71], [0.68, 11.2, 6.61], [10.87, 13.88, 13.89], [10.12, 3.34, 4.36], [7.72, 7.41, 6.16]]}}, "density": {"method": "The volume that VASP's r²SCAN+rVV10 gave after the learned potential's quench.", "known_error": "It was about 4% under the measured density in 32 chalcogenide glasses and films.", "g_per_cm3": 4.39}, "thermal_conductivity": {"method": "Calculated by the harmonic theory of Allen and Feldman, in r²SCAN+rVV10 without spin, by our plane-wave PAW DFT code. That relaxed the cell's atoms again at its volume, to 0.003 eV/Å, and found its force constants by perturbation theory, at 300 eV and Γ. They were interpolated to 4×4×4 wavevectors, with the long-ranged forces of the Born charges. A mode's diffusivity sums its couplings to the others by the heat flux, and we gave that sum's delta function a Gaussian's standard deviation of 0.41 meV, which is four spacings of the lower half of the modes. The modes have Bose–Einstein statistics, and the structure is frozen at every temperature. Anharmonicity, the long free paths of sound waves, any electrons' heat and a film's interfaces are left out.", "known_error": "It usually reads low, and it failed its check on changes. For about 35 chalcogenide glasses and films at room temperature, it gave a median of about 0.75 of the measured value, and 0.6 to 1.15 for eight in ten. Most bulk selenides read about 0.7, as did Ge₂Sb₂Te₅, the best-measured film, while one laboratory's films and two Te-rich glasses mostly read high. It followed the changes among bulk Ge–Ga–Se glasses, but among like tellurides it did worse than assuming none. Other temperatures are unchecked, and many such glasses soften or crystallise below 600 K.", "at_300_k_w_per_m_k": 0.135, "along_x_y_and_z_at_300_k_w_per_m_k": [0.127, 0.133, 0.143], "by_temperature_w_per_m_k": {"100 K": 0.12, "150 K": 0.128, "200 K": 0.132, "250 K": 0.134, "300 K": 0.135, "400 K": 0.136, "500 K": 0.136, "600 K": 0.136}}, "dielectric_response": {"method": "Perturbation theory in r²SCAN+rVV10 by our DFT code, on one shifted k-point, with the ions' part from the harmonic modes at Γ. One soft mode can dominate that part in a cell.", "known_error": "These weren't checked against measurements, and defect levels in a quenched cell's gap can inflate them. In 99 chalcogenide cells the electronic constant was a median 6% above that of a method in VASP, and the static one 9%. In this cell, the program warned that the k-points may be too few for this response.", "electronic_dielectric_constant": 9.77, "static_dielectric_constant": 15.5, "mean_born_charges_e": {"As": 0.54, "Ge": 2.25, "Se": -1.34}}, "run_times": ["r²SCAN+rVV10 relaxation, perturbation theory with a field and Allen–Feldman sums in our DFT code (102 atoms): 1,183 s on 16 vCPUs (AMD EPYC)."]}